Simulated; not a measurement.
{"property": "core-level binding energies and their shifts (XPS)", "surface": "α-cristobalite SiO₂(101) with 4.9 single silanols per nm²", "species": "tmeda (tetramethylethylenediamine), adsorbed whole. No atom of it is within bonding distance of the surface. It accepts 2 hydrogen bonds.", "structure_from": "r²SCAN+rVV10 in our DFT code relaxed it, after a search with a learned potential. It's the lowest structure found in which the adsorbate stays whole, and its reactions, which may lead lower, weren't searched for. In that functional it lies at -1.41 eV from the clean slab and the free adsorbate.", "series": ["Core levels after adsorption of tmeda on the metals, nitrides and oxides that meet in selective deposition, changing the surface"], "slab": "The slab was cut from the bulk crystal, with two sheets of tetrahedra. Its lowest layers are held at the bulk's places, and their cut bonds are capped with H. Its top was annealed with the learned potential PET-MAD-S 1.6, and r²SCAN+rVV10 then chose among several forms. Here its cell has 64 O, 32 Si, 32 H, 6 C and 2 N in all, on 1.63 nm², which makes 0.61 of the added species per nm².", "definition": "A binding energy is the energy that takes one electron out of that atom's core shell, with the other electrons relaxed and the nuclei held, as in the main line of an X-ray photoelectron spectrum (XPS). It counts from the clean face's vacuum level, with the substrate's own lines held where they are on the clean face, as spectra are aligned in practice. A measured spectrum counts from the sample's Fermi level, and so lies several eV lower, so it's the distances between the lines here, the substrate's included, that compare with one. A shift is this line less the other, so that a positive one is a higher binding energy. Its initial-state part is the change in the depth of the shell's Kohn–Sham level without a hole, and its final-state part is the rest, which is negative where the hole is better screened. Satellites, multiplets and vibrations are left out.", "method": "Plane-wave PAW DFT in VASP 6.6.1, in r²SCAN, HSE06 and PBEsol, all on that one structure, with a cutoff of 450 eV, real-space projectors, Gaussian smearing of 0.05 eV, the Γ point, and the Coulomb kernel cut off across the vacuum. The PAW files are O, Si_GW, H, C and N_GW. Each energy is the difference of two self-consistent total energies, with and without the hole (ΔSCF). The hole is spherical and has no spin, and the rest of the core is frozen. The runs have no spin. The electron leaves the slab. Our own classical correction turns the thin slab, with a hole in every cell, into a thick solid with one hole. It treats the hole as a charge in a layered dielectric (after Komsa and Pasquarello, Phys. Rev. Lett. 110, 095505, 2013), whose permittivity is the slab's own answer to a field in r²SCAN. With a hole the bands' fillings are held, with few or no empty bands, so VASP's warnings of too few bands and of their order are expected. The energy is minimised until a step gains under 3 meV, or for at most 16 steps (twice, if those still gain over 30), in PBEsol from the ground state's orbitals, and then in each other functional from the last one's. That aims at the state which grows out of the ground state, though where the hole pulls an empty level down, electrons can drift into it. Charges are Bader's, from critic2, and count the hole's own. They're only a rough guide to a shift, since a hole makes its atom's basin swell, and the border between two atoms of one element moves easily. So a species' gain of Bader electrons overstates what the hole draws from the slab, most of all where its atom is bonded to the surface. A bond here is a distance within about 0.4 Å of the sum of two covalent radii.", "scale": "The calculation gives only differences, so each functional is made to match one measured line of each element, which no shift depends on: N 1s at 405.52 eV in NH3 gas (as given by Jana and Herbert, 2023); C 1s at 290.84 eV in CH4 gas (as given by Wang and Chong, 2025); O 1s at 539.9 eV in H2O gas (as given by Ozaki et al., 2016); Si 2p3/2 at 107.1 eV in SiH4 gas (our estimate from the 107.3 eV that Ozaki et al., 2016 give for Si 2p, which we take for the doublet's centre).", "known_errors": "Our lab check was on OH, water and small molecules on oxides, half of them on TiO₂. r²SCAN missed 14 measured shifts between two lines of one element in one sample by 0.30 eV on average, or 11% of their mean size (HSE06 by 0.31 eV and PBEsol by 0.29 eV), and by 1.1 at most, and had the right sign in 14 of the 14 of 0.2 eV or more. It missed 4 distances between lines of unlike elements by 0.34 eV on average, or 0.16% (HSE06 by 0.26 eV and PBEsol by 0.53 eV), and by 0.5 at most. That met our own marks. It had no case like this one, with such a species on this sort of substrate, so these values' errors may be larger. On the molecules by which we chose the PAW files, r²SCAN's shifts differed on average from those of all-electron PySCF, whose whole core relaxes, by 0.04 eV for N (1%; 8 molecules; 0.02 eV in the final-state part alone), 0.05 eV for C (1%; 10 molecules; 0.03 eV in the final-state part alone), 0.03 eV for O (2%; 8 molecules; 0.05 eV in the final-state part alone) and 0.18 eV for Si (7%; 6 molecules; 0.11 eV in the final-state part alone). In tests on a few insulators and semiconductors, a line moved by 0.03 eV on average and 0.16 at most with the holes twice as far apart, at the same coverage (21 holes, in PBEsol); by 0.03 eV on average and 0.10 at most with a thicker slab (9 holes, in PBEsol); by 0.01 eV on average and 0.08 at most with a finer k-mesh (15 holes, in PBEsol); by 0.03 eV on average and 0.13 at most with a cutoff of 600 eV and exact projectors (9 holes, in r²SCAN). Between our thin slabs of one compound, the distance of the substrate's own lines from each other varies by up to about 0.4 eV (0.7 in SrTiO₃). No shift of a surface species from a free molecule was checked against measurements, and such a one also has the error of the face's vacuum level. The lines are for this coverage, and include the field of the species in the other cells. In three PBEsol tests outside metals, a quarter of the coverage moved a line by 0.14 to 0.37 eV, or 14 to 27% of the species' change to the vacuum level. A line also depends on its structure: bonds 0.02 Å shorter moved one molecule's Hf 4f by 0.22 eV.", "substrate": {"about": "Its own lines are of a hole on one atom near the clean slab's middle, which is only 4 Å under its outermost atoms, moved by their initial-state shifts to the mean of that element's atoms there.", "binding_energy_eV": {"Si 2p3/2": {"r²SCAN": 108.64, "HSE06": 108.69, "PBEsol": 108.4}, "O 1s": {"r²SCAN": 537.97, "HSE06": 537.95, "PBEsol": 537.94}}, "electronic_permittivity_in_the_slab's_middle_in_r²SCAN": 2.2, "change_of_the_vacuum_level_from_the_clean_face's_in_r²SCAN_eV": -1.11}, "lines": [{"line": "N 1s", "atom": "N1", "which_is": "N in tmeda (which has no bond to the surface), bonded to 3 C", "atoms_like_it_with_itself": 2, "bond_lengths_ang": {"C": [1.46, 1.46, 1.47]}, "hydrogen_bonds": ["accepted from O, 1.61 Å from the H"], "height_over_the_clean_face's_outermost_heavy_atom_ang": 2.2, "binding_energy_eV": {"r²SCAN": 405.81, "HSE06": 405.87, "PBEsol": 405.96}, "shifts": [{"from": "free tmeda's N bonded to 3 C", "eV": {"r²SCAN": 1.25, "HSE06": 1.27, "PBEsol": 1.24}, "initial-state_part_in_r²SCAN_eV": 1.95, "final-state_part_in_r²SCAN_eV": -0.7}], "in_r²SCAN": {"bader_charge_without_and_with_the_hole_e": [-1.14, -1.14], "species'_gain_of_bader_electrons_with_the_hole": 0.1, "range_of_the_like_atoms'_initial-state_shifts_from_this_one_eV": [0.0, 0.07], "correction_for_the_hole's_images_already_included_eV": 2.31}}, {"line": "C 1s", "atom": "C2", "which_is": "C in tmeda (which has no bond to the surface), bonded to 3 H and N", "atoms_like_it_with_itself": 4, "bond_lengths_ang": {"H": [1.09, 1.09, 1.1], "N": [1.46]}, "height_over_the_clean_face's_outermost_heavy_atom_ang": 1.7, "binding_energy_eV": {"r²SCAN": 291.79, "HSE06": 291.81, "PBEsol": 291.75}, "shifts": [{"from": "free tmeda's C bonded to 3 H and N", "eV": {"r²SCAN": 0.63, "HSE06": 0.64, "PBEsol": 0.58}, "initial-state_part_in_r²SCAN_eV": 1.28, "final-state_part_in_r²SCAN_eV": -0.65}], "in_r²SCAN": {"bader_charge_without_and_with_the_hole_e": [0.31, -0.76], "species'_gain_of_bader_electrons_with_the_hole": 0.06, "range_of_the_like_atoms'_initial-state_shifts_from_this_one_eV": [-0.02, 0.22], "correction_for_the_hole's_images_already_included_eV": 2.25}}, {"line": "C 1s", "atom": "C3", "which_is": "C in tmeda (which has no bond to the surface), bonded to 2 H, N and C", "atoms_like_it_with_itself": 2, "bond_lengths_ang": {"H": [1.09, 1.1], "N": [1.47], "C": [1.53]}, "height_over_the_clean_face's_outermost_heavy_atom_ang": 2.4, "binding_energy_eV": {"r²SCAN": 292.0, "HSE06": 292.04, "PBEsol": 292.01}, "shifts": [{"from": "free tmeda's C bonded to 2 H, N and C", "eV": {"r²SCAN": 1.02, "HSE06": 1.03, "PBEsol": 0.97}, "initial-state_part_in_r²SCAN_eV": 1.61, "final-state_part_in_r²SCAN_eV": -0.59}], "in_r²SCAN": {"bader_charge_without_and_with_the_hole_e": [0.37, -0.74], "species'_gain_of_bader_electrons_with_the_hole": 0.07, "correction_for_the_hole's_images_already_included_eV": 2.31}}], "agreement_of_the_functionals": {"shifts_whose_sign_they_agree_on": 3, "shifts_whose_sign_they_disagree_on": 0, "their_mean_span": "0.05 eV, or 5% of the shifts' mean size"}, "structure": {"about": "In Å, with z along the outward normal. The atoms with lines are numbered, and the rest of the species and the slab's nearest atoms follow.", "cell_ang": [[12.857, 0.0, 0.0], [-2.052, 12.692, 0.0], [0.0, 0.0, 23.0]], "atoms": ["N1 0.00 0.00 0.00", "C2 -2.93 -3.76 -0.50", "C3 -1.39 -0.39 0.25", "C 0.10 1.44 -0.26", "C 0.89 -0.40 1.09", "C -1.57 -1.91 0.24", "N -2.87 -2.31 -0.31", "C -3.98 -1.84 0.52", "H 1.13 1.69 -0.51", "H -0.54 1.70 -1.10", "H -0.21 2.03 0.62", "H 0.86 -1.48 1.21", "H 1.91 -0.11 0.84", "H 0.60 0.07 2.04", "H -1.99 0.03 -0.56", "H -1.75 0.05 1.19", "H -0.80 -2.35 -0.41", "H -1.44 -2.34 1.25", "H -4.92 -2.15 0.05", "H -3.93 -2.27 1.53", "H -3.97 -0.76 0.59", "H -2.10 -4.08 -1.13", "H -3.86 -4.02 -0.99", "H -2.87 -4.29 0.46", "H -2.98 -1.61 -1.72", "H 0.44 -0.75 -1.36", "H -3.14 0.97 -2.32", "O -3.01 -1.10 -2.62", "O 0.66 -1.24 -2.23", "H 0.76 -3.48 -2.39", "O -3.24 1.93 -2.23", "O -2.25 -3.33 -3.96", "O -3.38 -5.69 -3.49", "O -0.54 0.46 -3.93", "O 0.83 -4.44 -2.48", "O 2.03 0.67 -3.52", "O -1.72 3.78 -3.50", "Si -2.36 -4.87 -4.45", "Si 0.80 -0.39 -3.59"]}, "run_times": ["the ground state of a slab in VASP, in PBEsol and then r²SCAN and then HSE06, with its answer to a field (136 atoms): 940 s on 16 vCPUs (AMD EPYC).", "a core hole of a slab in VASP, in PBEsol and then r²SCAN and then HSE06, 3 runs (136 atoms): 614 to 913 s each on 16 vCPUs (AMD EPYC, Intel Xeon)."]}